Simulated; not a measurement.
{"formula": "BaY2CuO5", "space_group": "Pnma", "property": "electronic permittivity and Born charges", "method": {"name": "HSE06 perturbation theory, with the ions held, on the structure from r²SCAN, in its magnetic order and averaged over that order's domains", "program": "dft", "known_error": "In our tests of HSE06 on 15 magnetic insulators, beside four in which it gave no value or didn't finish, the electronic permittivity was typically 6% from the measured one, and no crystal's mean error was much over 10%, except in two compounds of Eu, whose values were 20 and 51% too high."}, "notes": ["The indices and the reflectance, at normal incidence, hold well below the gap and above the vibrations, and the polarisability is by Clausius and Mossotti's relation. A single permittivity is a mean over directions, and the single index and the reflectance follow from the mean electronic permittivity. The principal indices are listed lowest first, and the birefringence is their spread.", "Tensors have x along a and y in the plane of a and b, and a Born tensor is that of the atom at its site's listed position, with a row for each direction of the field. An element's sites are numbered in the structure's order.", "The structure's stability wasn't tested in HSE06.", "The remaining notes are on the crystal's structure and ground state.", "r²SCAN can choose the wrong magnetic order, or give one to a crystal that really has none."], "caution": "The crystal's structure or ground state is in some doubt; see the notes after the results.", "structure": {"cell": {"a": 12.16, "b": 5.661, "c": 7.154}, "sites": [["Ba", "4c", 0.095, 0.25, 0.0687], ["Y", "4c", 0.2123, 0.25, 0.6146], ["Y", "4c", 0.4258, 0.25, 0.8962], ["Cu", "4c", 0.3394, 0.25, 0.2834], ["O", "4c", 0.3999, 0.25, 0.5816], ["O", "8d", 0.0677, 0.5073, 0.6646], ["O", "8d", 0.228, 0.005, 0.3549]], "relaxed_in": "r²SCAN", "starting_structure": "a measured one from the Crystallography Open Database"}, "values": {"electronic_permittivity": 4.18, "refractive_index": 2.04, "principal_refractive_indices": [2.012, 2.057, 2.065], "birefringence": 0.053, "reflectance_below_the_gap": 0.118, "electronic_polarisability_Å3_per_formula_unit": 15.1, "electronic_permittivity_tensor": [[4.26, 0, 0], [0, 4.23, 0], [0, 0, 4.05]], "born_charges_e": [{"site": "Ba", "mean": 2.78, "tensor": [[2.95, 0, 0.14], [0, 2.85, 0], [0.07, 0, 2.55]]}, {"site": "Y1", "mean": 3.65, "tensor": [[3.5, 0, -0.3], [0, 3.64, 0], [-0.23, 0, 3.8]]}, {"site": "Y2", "mean": 3.93, "tensor": [[4.14, 0, -0.13], [0, 3.68, 0], [0.12, 0, 3.96]]}, {"site": "Cu", "mean": 1.77, "tensor": [[1.77, 0, -0.37], [0, 2.07, 0], [-0.37, 0, 1.45]]}, {"site": "O1", "mean": -2.59, "tensor": [[-2.78, 0, 0.03], [0, -2.13, 0], [-0.03, 0, -2.87]]}, {"site": "O2", "mean": -2.36, "tensor": [[-2.54, -0.32, -0.17], [-0.37, -2.5, -0.12], [-0.06, -0.04, -2.06]]}, {"site": "O3", "mean": -2.4, "tensor": [[-2.25, -0.43, 0.12], [-0.46, -2.56, -0.29], [0.2, -0.3, -2.39]]}]}, "ground_state": {"method": "r²SCAN", "program": "dft", "energy_above_hull_meV_per_atom": 0, "magnetic_order": "antiferromagnetic"}, "notes_on_the_results": {"notes": ["The remaining notes are on the crystal's structure and ground state.", "Without a U, the gap in r²SCAN of a compound with moments on an open d shell can be several times too narrow."]}, "run_times": {"this_property": ["HSE06 single point (72 atoms, 8 k-points, spin-polarised): 5.5 min on 16 vCPUs (Intel Xeon).", "HSE06 DFPT permittivity and Born charges with their ground state (72 atoms, 8 k-points, spin-polarised): 13 h on 32 vCPUs (Intel Xeon).", "Together these used 433 vCPU-hours."]}}